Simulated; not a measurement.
{"formula": "Y2IrPd3Ga4", "space_group": "P-4m2", "property": "relaxed structure and formation energy", "method": {"name": "r²SCAN", "program": "dft", "known_error": "On alloys and other crystals with few anions or none in our tests, it missed measured formation enthalpies by 0.05 eV per atom and volumes by 1.5% on average. Its competing phases and elements may have used any of our builds. Put on one zero, their energies agreed within 0.13 meV per atom in nine of ten, but about one magnetic run in fifty ended in another state."}, "notes": ["A learned potential took the relaxation's first steps, and DFT finished it. No distortion of lower symmetry was looked for, except any that an order of spins or orbitals brings, so the crystal may be unstable against one.", "The values with spin–orbit coupling rest on a further run, with no atom moved. All the others leave it out.", "The hull is built from a list of measured and predicted phases of these elements, in the same method. Most of those were relaxed by a learned potential and then loosely by DFT, which in a few left the potential's cell as it was.", "In our tests the cohesive energies of 22 transition metals missed by 0.4 eV per atom on average, and a compound carries its elements' errors in proportion.", "The states at the Fermi level are averaged over about 0.1 eV.", "A label such as Pd1 counts that element's sites, in the structure's order.", "The formation energy is relative to hcp Y (ferromagnetic in r²SCAN, unlike the real metal; the moments lower that metal by about 40 meV per Y atom), fcc Ir, fcc Pd (ferromagnetic in r²SCAN, unlike the real metal; the moments lower that metal by about 10 meV per Pd atom) and α-Ga.", "Our list of phases has no other structure of this formula, so none was compared."], "structure": {"cell": {"a": 4.184, "c": 10.359}, "sites": [["Y", "2g", 0, 0.5, 0.2432], ["Ir", "1a", 0, 0, 0], ["Pd", "1b", 0.5, 0.5, 0], ["Pd", "2g", 0, 0.5, 0.6348], ["Ga", "1c", 0.5, 0.5, 0.5], ["Ga", "1d", 0, 0, 0.5], ["Ga", "2g", 0, 0.5, 0.8703]], "relaxed_in": "r²SCAN", "before_relaxation": {"source": "a calculated one from the Alexandria database", "space_group": "P-4m2", "cell": {"a": 4.177, "c": 10.656}, "sites": [["Y", "2g", 0, 0.5, 0.2407], ["Ir", "1a", 0, 0, 0], ["Pd", "1b", 0.5, 0.5, 0], ["Pd", "2g", 0, 0.5, 0.6378], ["Ga", "1c", 0.5, 0.5, 0.5], ["Ga", "1d", 0, 0, 0.5], ["Ga", "2g", 0, 0.5, 0.8696]]}}, "values": {"formation_energy_eV_per_atom": -0.832, "energy_above_hull_meV_per_atom": 28, "cohesive_energy_eV_per_atom": 4.73, "band_gap_eV": 0.0, "states_at_fermi_level_per_eV_per_atom": 0.56, "unenhanced_sommerfeld_coefficient_mJ_per_K2_per_mol_of_atoms": 1.32, "density_g_per_cm3": 8.86, "volume_Å3_per_atom": 18.14, "magnetic_order": "none", "formation_energy_with_spin_orbit_eV_per_atom": -0.827, "band_gap_with_spin_orbit_eV": 0.0, "states_at_fermi_level_with_spin_orbit_per_eV_per_atom": 0.55, "dimensions_of_bonding": 3, "is_polar": false, "nearest_neighbours_Å": {"Pd–Ga": 2.44, "Ir–Ga": 2.49, "Y–Ga": 3.18}, "neighbours": {"Y": "8 Ga (4 at 3.18 and 4 at 3.38 Å), 6 Pd (4 at 3.22 and 2 at 3.27 Å) and 2 Ir at 3.27 Å", "Ir": "4 Ga at 2.49 Å, 4 Pd at 2.96 Å and 4 Y at 3.27 Å [distorted cuboctahedron]", "Pd1": "4 Ga at 2.49 Å, 4 Ir at 2.96 Å and 4 Y at 3.27 Å [distorted cuboctahedron]", "Pd2": "5 Ga (1 at 2.44 and 4 at 2.52 Å) and 4 Y at 3.22 Å", "Ga1 and Ga2": "4 Pd at 2.52 Å, 4 Ga at 2.96 Å and 4 Y at 3.38 Å [distorted cuboctahedron]", "Ga3": "3 Pd (1 at 2.44 and 2 at 2.49 Å), 2 Ir at 2.49 Å and 4 Y at 3.18 Å"}, "lowest_mixture_of_other_formulas": [{"formula": "Y2Ir3Ga5", "space_group": "Ibam", "share_of_atoms": 0.333, "formation_energy_eV_per_atom": -0.843, "structure_is_from": "Alexandria"}, {"formula": "Y2Pd4Ga3", "space_group": "Cmce", "share_of_atoms": 0.3, "formation_energy_eV_per_atom": -0.884, "structure_is_from": "Alexandria"}, {"formula": "YPd3Ga2", "space_group": "P6_3/mmc", "share_of_atoms": 0.3, "formation_energy_eV_per_atom": -0.853, "structure_is_from": "Alexandria"}, {"formula": "YPdGa2", "space_group": "Cmcm", "share_of_atoms": 0.067, "formation_energy_eV_per_atom": -0.857, "structure_is_from": "the Materials Project"}], "energy_above_that_mixture_meV_per_atom": 28}, "notes_on_the_results": {"notes": ["No lower state came from starting with parallel or opposed spins."]}, "run_times": {"relaxation_and_ground_state": ["The learned potential PET-MAD, first guess at the structure, which DFT may not use (10 atoms): 19 s on 4 vCPUs (AMD EPYC).", "r²SCAN single point, 8 runs (10 atoms): from 11 s (196 k-points, light settings) to 32 s (196 k-points, spin-polarised, light settings) on 4 vCPUs (AMD EPYC), summing to 2.7 min.", "r²SCAN single point, 4 runs (20 atoms, spin-polarised, light settings): from 18 s (98 k-points) to 31 s (108 k-points) on 16 vCPUs (AMD EPYC), summing to 96 s.", "r²SCAN relaxation (10 atoms, 200 k-points, 6 steps): 42 s on 4 vCPUs (AMD EPYC).", "r²SCAN single point with band energies (10 atoms, 256 k-points, bands at 126 k-points): 12 s on 16 vCPUs (AMD EPYC).", "r²SCAN single point with density of states (10 atoms, 147 k-points, 1,176-point k-mesh for the density of states): 28 s on 4 vCPUs (AMD EPYC).", "r²SCAN+SOC single point with density of states (10 atoms, 147 k-points, 1,176-point k-mesh for the density of states): 32 s on 16 vCPUs (AMD EPYC).", "Together these used 54 vCPU-minutes."]}}